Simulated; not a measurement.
{"title": "Sn in place of Si, by its depth in Si(001)-2×1, strained by +1.5% in its plane", "sort": "surface segregation", "process": "epitaxy on Si from the vapour, or its doping, pretreatment or contamination", "equation": "Sn (deep) + Si (shallow) → Sn (shallow) + Si (deep)", "surface": "Si(001)-2×1, strained by +1.5% in its plane: rows of dimers, eight to a cell. It is clean.", "series": [{"series": "surface segregation, as the dopant changes (crystal: Si; face: (001)-2×1; cover: none; strain: strained by +1.5% in its plane)", "what_changes": "the dopant", "here": "Sn"}, {"series": "surface segregation, as the strain changes (dopant: Sn; crystal: Si; face: (001)-2×1; cover: none)", "what_changes": "the strain", "here": "strained by +1.5% in its plane"}, {"series": "surface segregation, as the cover changes (dopant: Sn; crystal: Si; face: (001)-2×1; strain: strained by +1.5% in its plane)", "what_changes": "the cover", "here": "none"}], "method": {"slab": "The slab has 14 atomic layers, and was built, before its strain, at the bulk's r²SCAN+rVV10 lattice constants. Its lowest two layers are held, as is the underside's ending of H. The top's reconstruction and cover were chosen, and weren't tested against others. The dopant was relaxed from the lattice's sites. No other form, such as an interstitial, was searched for. For this record DFT relaxed all but the 64 held atoms of the slab's 256 (SnSi₂₂₃H₃₂), in a periodic cell of 15.61 by 15.61 Å at 90° (2.44 nm²) that is 30 Å high.", "dft": "Plane-wave PAW DFT in our DFT code, with a cutoff of 510 eV (around which the plane waves fade out), the single k-point (0.25, 0.25), Gaussian smearing of 0.02 eV and a dipole correction. Structures were converged on r²SCAN+rVV10's own forces, to 0.03 eV/Å unless a doubt says otherwise, by our optimiser, in which a learned potential only chooses the next point. Each energy is then a single point with a search for lower electronic states, magnetic ones included. The values in HSE06-D3(BJ), rev-vdW-DF2 and RPBE are such single points on r²SCAN+rVV10's structures, and not those methods' own minima or saddles. RPBE has no dispersion term, so can put a state that dispersion binds, as it does a large adsorbed molecule, far too high.", "search": "Each slab was relaxed by DFT from the built lattice, with no search for rebuilt forms, so a lower form may exist."}, "known_errors": ["This sort of step missed our check against measurements. Against 6 measured segregation enthalpies on Si(001) and Ge(001), r²SCAN+rVV10 was off by 0.29 eV on average (53% of their mean size), and too low in 4. On the same structures the error was 0.30 eV (53%) in HSE06-D3(BJ), 0.26 eV (47%) in rev-vdW-DF2, 0.28 eV (51%) in RPBE. Of 9 differences over 0.3 eV between those cases, r²SCAN+rVV10 had the right sign in 8, and was off by 0.39 eV (72%) on average. The references are all one laboratory's, from growth that may not have reached equilibrium, and no compound was checked.", "On our structures, mostly of non-metals, VASP's single points repeated 133 of r²SCAN+rVV10's barriers to 0.008 eV on average (1% of their mean size), and 159 reaction energies to 0.012 eV (1%). A finer k-mesh moved such values by under 0.01 eV on average (under 1%), and by 0.17 eV at most.", "Segregation energies can depend more on the k-mesh than that average, where the dopant gives a carrier. A dopant can also give its carrier to the surface's own states, and its energy then needn't have levelled off by the deep reference's layer.", "Energies are electronic ones, extrapolated to no smearing, with no zero-point, thermal or entropy terms and no spin–orbit coupling. They hold for this slab and coverage, and the slab's size wasn't varied for this case."], "values": [{"quantity": "segregation energy to the top atomic layer", "definition": "The neutral slab's energy with the Sn atom there, less that with it in the ninth atomic layer, so it's negative where the shallower site is favoured. There is one Sn atom to 244 Å² of the face, so neither state is the dilute bulk's.", "eV": {"r²SCAN+rVV10": -0.9, "HSE06-D3(BJ)": -0.83, "rev-vdW-DF2": -1.0, "RPBE": -1.02}, "agreement": "The slab's 3 methods with dispersion agree on the sign, and span 0.17 eV, or 19% of r²SCAN+rVV10's value. RPBE, without dispersion, has the same sign as r²SCAN+rVV10."}, {"quantity": "segregation energy to the second atomic layer", "definition": "As for the value before, at this site.", "eV": {"r²SCAN+rVV10": -0.29, "HSE06-D3(BJ)": -0.25, "rev-vdW-DF2": -0.33, "RPBE": -0.32}, "agreement": "The slab's 3 methods with dispersion agree on the sign, and span 0.08 eV, or 28% of r²SCAN+rVV10's value. RPBE, without dispersion, has the same sign as r²SCAN+rVV10."}, {"quantity": "segregation energy to the third atomic layer (between the dimer rows)", "definition": "As for the value before, at this site.", "eV": {"r²SCAN+rVV10": -0.36, "HSE06-D3(BJ)": -0.34, "rev-vdW-DF2": -0.34, "RPBE": -0.35}, "agreement": "The slab's 3 methods with dispersion agree on the sign, and span 0.02 eV, or 6% of r²SCAN+rVV10's value. RPBE, without dispersion, has the same sign as r²SCAN+rVV10."}, {"quantity": "segregation energy to the third atomic layer (under a dimer row)", "definition": "As for the value before, at this site.", "eV": {"r²SCAN+rVV10": -0.09, "HSE06-D3(BJ)": 0.06, "rev-vdW-DF2": -0.12, "RPBE": -0.11}, "agreement": "The slab's 3 methods with dispersion disagree on the sign, and span 0.18 eV. RPBE, without dispersion, has the same sign as r²SCAN+rVV10."}, {"quantity": "segregation energy to the fourth atomic layer (between the dimer rows)", "definition": "As for the value before, at this site.", "eV": {"r²SCAN+rVV10": -0.26, "HSE06-D3(BJ)": -0.25, "rev-vdW-DF2": -0.24, "RPBE": -0.24}, "agreement": "The slab's 3 methods with dispersion agree on the sign, and span 0.02 eV, or 8% of r²SCAN+rVV10's value. RPBE, without dispersion, has the same sign as r²SCAN+rVV10."}, {"quantity": "segregation energy to the fourth atomic layer (under a dimer row)", "definition": "As for the value before, at this site.", "eV": {"r²SCAN+rVV10": 0.15, "HSE06-D3(BJ)": 0.18, "rev-vdW-DF2": 0.12, "RPBE": 0.11}, "agreement": "The slab's 3 methods with dispersion agree on the sign, and span 0.06 eV, or 40% of r²SCAN+rVV10's value. RPBE, without dispersion, has the same sign as r²SCAN+rVV10."}, {"quantity": "segregation energy to the sixth atomic layer", "definition": "As for the value before, at this site.", "eV": {"r²SCAN+rVV10": -0.02, "HSE06-D3(BJ)": -0.01, "rev-vdW-DF2": -0.02, "RPBE": -0.01}, "agreement": "The slab's 3 methods with dispersion agree on the sign, and span 0.01 eV."}], "notes": ["HSE06-D3(BJ)'s values are less sure, since the program warned of the state “Sn in the top atomic layer”, the state “Sn in the second atomic layer”, the state “Sn in the third atomic layer (between the dimer rows)”, the state “Sn in the third atomic layer (under a dimer row)”, the state “Sn in the fourth atomic layer (between the dimer rows)”, the state “Sn in the fourth atomic layer (under a dimer row)” and the state “Sn in the sixth atomic layer” (dispersion reference change)."], "states": {"about": "All of these are r²SCAN+rVV10's, unless a key names another method. An atom's number is its place in the cell, and a bonded neighbour is any atom within about 1.3 times the sum of the covalent radii, which at a saddle can be a mere contact. Bader's charges are left out where their basins were doubtful, and on a slab with covalent bonds between like atoms, where their signs can mislead. Löwdin's are on another scale, and are too positive by the electrons that their orbitals miss, as their mean shows. A slab's gap and edges are those of the whole thin slab at its k-points, surface states and underside included, so they aren't the material's own. Those points omit Γ, so they can overstate even the slab's gap, and serve only to compare states. The dipole is the whole cell's, and is positive where its positive end is on top.", "each": [{"state": "Sn in the top atomic layer", "formula": "SnSi₂₂₃H₃₂", "forms_relaxed_by_dft": 2, "bonded_neighbours_Å": {"Sn11": "Si12 2.69, Si27 2.69, Si23 2.69"}, "loewdin_charges_e": {"Sn11": 0.04, "mean of all atoms": 0.04}, "gap_eV": {"r²SCAN+rVV10": 0.42, "HSE06-D3(BJ)": 0.79}, "band_edges_from_the_vacuum_eV": {"r²SCAN+rVV10": {"highest_filled": -5.21, "lowest_empty": -4.79}, "HSE06-D3(BJ)": {"highest_filled": -5.36, "lowest_empty": -4.57}}, "dipole_e_Å": -0.27, "positions_Å": "Sn11 8.34 7.80 24.97; Si12 10.83 7.80 23.95; Si23 7.88 5.89 23.13; Si27 7.88 9.71 23.13"}, {"state": "Sn in the second atomic layer", "formula": "SnSi₂₂₃H₃₂", "forms_relaxed_by_dft": 4, "bonded_neighbours_Å": {"Sn23": "Si11 2.55, Si38 2.59, Si7 2.60, Si39 2.65"}, "loewdin_charges_e": {"Sn23": 0.19, "mean of all atoms": 0.04}, "gap_eV": {"r²SCAN+rVV10": 0.44, "HSE06-D3(BJ)": 0.82}, "band_edges_from_the_vacuum_eV": {"r²SCAN+rVV10": {"highest_filled": -5.26, "lowest_empty": -4.82}, "HSE06-D3(BJ)": {"highest_filled": -5.43, "lowest_empty": -4.6}}, "dipole_e_Å": -0.33, "positions_Å": "Si7 8.57 3.64 24.76; Si11 8.89 7.91 23.99; Sn23 7.82 5.68 23.34; Si38 5.70 5.85 21.85; Si39 9.80 5.87 21.60"}, {"state": "Sn in the third atomic layer (between the dimer rows)", "formula": "SnSi₂₂₃H₃₂", "forms_relaxed_by_dft": 2, "bonded_neighbours_Å": {"Sn38": "Si23 2.58, Si22 2.58, Si54 2.59, Si58 2.59"}, "loewdin_charges_e": {"Sn38": 0.18, "mean of all atoms": 0.04}, "gap_eV": {"r²SCAN+rVV10": 0.44, "HSE06-D3(BJ)": 0.82}, "band_edges_from_the_vacuum_eV": {"r²SCAN+rVV10": {"highest_filled": -5.26, "lowest_empty": -4.82}, "HSE06-D3(BJ)": {"highest_filled": -5.42, "lowest_empty": -4.61}}, "dipole_e_Å": -0.32, "positions_Å": "Si22 3.62 5.98 23.29; Si23 8.09 5.72 23.29; Sn38 5.85 5.85 22.01; Si54 5.82 3.79 20.46; Si58 5.88 7.92 20.46"}, {"state": "Sn in the third atomic layer (under a dimer row)", "formula": "SnSi₂₂₃H₃₂", "forms_relaxed_by_dft": 2, "bonded_neighbours_Å": {"Sn39": "Si55 2.56, Si59 2.56, Si23 2.66, Si24 2.66, Si8 3.09, Si11 3.09"}, "loewdin_charges_e": {"Sn39": 0.25, "mean of all atoms": 0.04}, "gap_eV": {"r²SCAN+rVV10": 0.37, "HSE06-D3(BJ)": 0.71}, "band_edges_from_the_vacuum_eV": {"r²SCAN+rVV10": {"highest_filled": -5.19, "lowest_empty": -4.83}, "HSE06-D3(BJ)": {"highest_filled": -5.33, "lowest_empty": -4.62}}, "dipole_e_Å": -0.38, "positions_Å": "Si8 10.76 3.97 23.92; Si11 8.75 7.73 23.92; Si23 7.73 5.73 23.40; Si24 11.78 5.97 23.40; Sn39 9.75 5.85 21.68; Si55 9.69 3.76 20.20; Si59 9.82 7.94 20.20"}, {"state": "Sn in the fourth atomic layer (between the dimer rows)", "formula": "SnSi₂₂₃H₃₂", "forms_relaxed_by_dft": 2, "bonded_neighbours_Å": {"Sn58": "Si75 2.57, Si42 2.58, Si38 2.58, Si74 2.58"}, "loewdin_charges_e": {"Sn58": 0.17, "mean of all atoms": 0.04}, "gap_eV": {"r²SCAN+rVV10": 0.42, "HSE06-D3(BJ)": 0.8}, "band_edges_from_the_vacuum_eV": {"r²SCAN+rVV10": {"highest_filled": -5.25, "lowest_empty": -4.83}, "HSE06-D3(BJ)": {"highest_filled": -5.42, "lowest_empty": -4.62}}, "dipole_e_Å": -0.32, "positions_Å": "Si38 5.85 5.70 22.06; Si42 5.85 9.90 22.06; Sn58 5.89 7.80 20.56; Si74 3.87 7.80 18.96; Si75 7.90 7.80 18.96"}, {"state": "Sn in the fourth atomic layer (under a dimer row)", "formula": "SnSi₂₂₃H₃₂", "forms_relaxed_by_dft": 2, "bonded_neighbours_Å": {"Sn59": "Si76 2.51, Si75 2.55, Si43 2.55, Si39 2.56"}, "loewdin_charges_e": {"Sn59": 0.14, "mean of all atoms": 0.04}, "gap_eV": {"r²SCAN+rVV10": 0.39, "HSE06-D3(BJ)": 0.76}, "band_edges_from_the_vacuum_eV": {"r²SCAN+rVV10": {"highest_filled": -5.24, "lowest_empty": -4.84}, "HSE06-D3(BJ)": {"highest_filled": -5.4, "lowest_empty": -4.63}}, "dipole_e_Å": -0.35, "positions_Å": "Si39 9.75 5.68 21.73; Si43 9.75 9.92 21.72; Sn59 9.83 7.80 20.30; Si75 7.64 7.80 19.00; Si76 11.96 7.80 18.96"}, {"state": "Sn in the sixth atomic layer", "formula": "SnSi₂₂₃H₃₂", "forms_relaxed_by_dft": 2, "bonded_neighbours_Å": {"Sn87": "Si102 2.53, Si71 2.54, Si75 2.55, Si103 2.56"}, "loewdin_charges_e": {"Sn87": 0.17, "mean of all atoms": 0.04}, "gap_eV": {"r²SCAN+rVV10": 0.42, "HSE06-D3(BJ)": 0.79}, "band_edges_from_the_vacuum_eV": {"r²SCAN+rVV10": {"highest_filled": -5.26, "lowest_empty": -4.84}, "HSE06-D3(BJ)": {"highest_filled": -5.42, "lowest_empty": -4.63}}, "dipole_e_Å": -0.33, "positions_Å": "Si71 7.71 3.76 19.16; Si75 7.77 7.95 19.18; Sn87 7.76 5.86 17.73; Si102 5.71 5.85 16.23; Si103 9.89 5.85 16.32"}, {"state": "Sn in the ninth atomic layer", "formula": "SnSi₂₂₃H₃₂", "forms_relaxed_by_dft": 2, "bonded_neighbours_Å": {"Sn139": "Si122 2.54, Si151 2.54, Si155 2.54, Si123 2.55"}, "loewdin_charges_e": {"Sn139": 0.17, "mean of all atoms": 0.04}, "gap_eV": {"r²SCAN+rVV10": 0.42, "HSE06-D3(BJ)": 0.79}, "band_edges_from_the_vacuum_eV": {"r²SCAN+rVV10": {"highest_filled": -5.26, "lowest_empty": -4.84}, "HSE06-D3(BJ)": {"highest_filled": -5.42, "lowest_empty": -4.63}}, "dipole_e_Å": -0.33, "positions_Å": "Si122 5.70 7.80 15.11; Si123 9.89 7.80 15.17; Sn139 7.81 7.80 13.70; Si151 7.81 5.72 12.25; Si155 7.81 9.89 12.25"}]}, "run_times": ["r²SCAN+rVV10 relaxation in our DFT code, with the learned potential PET-MAD choosing the steps, 18 runs (256 atoms): 128 to 344 s each on 16 vCPUs (AMD EPYC, Intel Xeon).", "r²SCAN+rVV10 single point in our DFT code, with a search for lower electronic states, 18 runs (256 atoms): 288 to 1,209 s each on 16 vCPUs (AMD EPYC, Intel Xeon, Intel Xeon 6975P-C).", "rev-vdW-DF2 single point in our DFT code, with a search for lower electronic states, 8 runs (256 atoms): 209 to 620 s each on 16 vCPUs (AMD EPYC, Intel Xeon).", "RPBE single point in our DFT code, with a search for lower electronic states, 8 runs (256 atoms): 146 to 229 s each on 16 vCPUs (AMD EPYC, Intel Xeon).", "HSE06-D3(BJ) single point in our DFT code, with a search for lower electronic states, 8 runs (256 atoms): 34 to 47 s each on one H100."]}